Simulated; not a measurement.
{"formula": "LiZn2ReN4", "space_group": "Pmn2_1", "property": "orbital make-up of the electronic states", "method": {"name": "r²SCAN, with Löwdin's projections of the states", "program": "our DFT code", "known_error": "In our tests on 61 crystals, our DFT code and VASP agreed within 0.05 eV on a centre and 1 point on a share nine times in ten, but another choice of orbitals often changes a share by 10 to 60% of itself, and typically moves a centre by 0.1 eV, or by 0.3 for an early metal's d and 0.7 for a metal's p."}, "notes": ["Our DFT code projects the states on free atoms' orbitals, made orthogonal by Löwdin's method, and our own script averages over energy, so counts and shares are approximate.", "A shell's centre is the mean energy of the middle 80% of its filled states, over all its element's atoms, and its marks are the means around their 10% and 90% points. Its count includes its share of the bonds, so a formally empty shell has one too.", "What a shell has below the lowest energy that is counted, as in the 2s bands of N, O and F, is left out, so its count can be short.", "In our tests against measurement (in arXiv:1505.05245 and arXiv:2007.11150), r²SCAN put the d states of Zn and Cd 1.6 to 3.2 eV too high.", "Energies are from the valence-band top, and states are counted down to −12 eV, or −17 for Zn 3d. A shell may have gaps between its marks, so its centre is a mean and needn't be a level. Weight in a distant band can pull a mark far out, and the centre too.", "The shares of the highest filled and the lowest empty state are means over any states that are degenerate with them. Those within 0.3 eV can differ, since a flatter band nearby can outweigh that state.", "The rest of the states lies in shells that aren't named, such as most elements' outer s, or in no orbital, as between the atoms. Most metals' empty p shells aren't projected on, so their neighbours' counts and shares take in part of that weight.", "These states are calculated without spin–orbit coupling, which would split Re 5d.", "The remaining notes are on the crystal's structure and ground state.", "The gap in r²SCAN is typically 20 to 30% too narrow, by our tests."], "structure": {"cell": {"a": 6.571, "b": 5.559, "c": 5.28}, "sites": [["Li", "2a", 0, 0.1633, 0], ["Zn", "4b", 0.2468, 0.3295, 0.4922], ["Re", "2a", 0, 0.8252, 0.4927], ["N", "2a", 0, 0.1375, 0.5965], ["N", "2a", 0, 0.8102, 0.1503], ["N", "4b", 0.2258, 0.6739, 0.6105]], "relaxed_in": "r²SCAN", "starting_structure": "a calculated one from the Alexandria database"}, "values": {"filled_shells": {"Zn 3d": {"electrons_per_atom": 9.9, "centre_eV": -5.55, "lower_mark_eV": -6.2, "upper_mark_eV": -3.6}, "Re 5d": {"electrons_per_atom": 4.3, "centre_eV": -4.5, "lower_mark_eV": -6.2, "upper_mark_eV": -2.4}, "N 2p": {"electrons_per_atom": 4.4, "centre_eV": -2.81, "lower_mark_eV": -6.0, "upper_mark_eV": -0.5}}, "shares_within_0.3_eV_of_the_valence_band_top_percent": {"N 2p": 87, "Zn 3d": 9, "Re 5d": 1, "the rest": 3}, "shares_within_0.3_eV_of_the_conduction_band_bottom_percent": {"Re 5d": 49, "N 2p": 29, "Zn 3d": 1, "the rest": 21}, "shares_of_the_highest_filled_state_percent": {"N 2p": 88, "Zn 3d": 9, "Re 5d": 1, "the rest": 3}, "shares_of_the_lowest_empty_state_percent": {"Re 5d": 51, "N 2p": 25, "Zn 3d": 1, "the rest": 23}}, "ground_state": {"method": "r²SCAN", "program": "our DFT code", "energy_above_hull_meV_per_atom": 0, "magnetic_order": "none"}, "run_times": {"this_property": ["Our DFT code, r²SCAN single point with density of states (16 atoms, 100 k-points, 990-point k-mesh for the density of states): 57 s on 16 vCPUs (Intel Xeon)."]}}